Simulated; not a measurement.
{"formula": "Zr2MnB2", "space_group": "P4/mbm", "property": "plasma frequency and Fermi velocity", "method": {"name": "r²SCAN", "program": "The DFT code and BoltzTraP2 26.3.1", "known_error": "In our tests on 28 metals, its plasma frequencies missed the measured ones by 13% in the median and were mostly too high, most of all in the magnets Fe and FeSn, at 1.7 and 2.6 times the measured."}, "notes": ["BoltzTraP2 interpolated the bands from 924 irreducible k-points. The sums over the Fermi surface are at 300 K, without spin–orbit coupling. The plasma frequency is Drude's, unscreened. All electrons are taken to have one mean free path λ, which isn't calculated. Correlations that make electrons heavier are left out.", "These are the figures of the magnetic order that is given, and can change much with that order.", "The remaining notes are on the crystal's structure and ground state.", "r²SCAN can give a metal moments that are too large, or that the real one lacks, and can choose the wrong order."], "caution": "The crystal's structure or ground state is in some doubt; see the notes after the results.", "structure": {"cell": {"a": 6.157, "c": 3.539}, "sites": [["Zr", "4g", 0.1809, 0.6809, 0], ["Mn", "2b", 0, 0, 0.5], ["B", "4h", 0.3957, 0.8957, 0.5]], "relaxed_in": "r²SCAN", "starting_structure": "a calculated one from the Alexandria database"}, "values": {"plasma_frequency_eV": 2.37, "rms_fermi_velocity_1e5_m_per_s": 2.04, "resistivity_times_mean_free_path_1e-16_ohm_m2": 19.3, "lowest_plasma_frequency_eV": 2.18, "highest_plasma_frequency_eV": 2.71, "resistivity_times_mean_free_path_along_best_axis_1e-16_ohm_m2": 16.5, "resistivity_times_mean_free_path_along_worst_axis_1e-16_ohm_m2": 21.1}, "ground_state": {"method": "r²SCAN", "program": "dft", "energy_above_hull_meV_per_atom": 134, "magnetic_order": "antiferromagnetic"}, "notes_on_the_results": {"notes": ["The plasma frequency is 2.18 eV in the ab plane and 2.71 along c, with a root mean square of 2.37. On their own k-mesh, these sums have 0.69 states per eV and atom at the Fermi level.", "The resistivity times λ is 21.1 × 10⁻¹⁶ Ω m² in the ab plane and 16.5 along c, with a harmonic mean of 19.3.", "The remaining notes are on the crystal's structure and ground state.", "In its magnetic order, a distortion strains the crystal by up to 0.6%, which is averaged out in the structure that is given."]}, "run_times": {"this_property": ["r²SCAN single point with band energies, 8 runs (20 atoms, 350 k-points, spin-polarised): from 46 s to 2.0 min (both of those: bands at 320 k-points) on 16 vCPUs, summing to 11 min.", "BoltzTraP2, band interpolation and Boltzmann transport, 4 runs (20 atoms, 24 bands): from 4 s (350 irreducible k-points) to 11 s (924 irreducible k-points) on 4 vCPUs (AMD EPYC), summing to 25 s.", "Together these used 2.9 vCPU-hours."]}}